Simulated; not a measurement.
{"material": "amorphous SiO₂/largely crystalline HfO₂ with an oxide layer of 75% Sr and 25% Li", "family": "dipole layers between amorphous silica and largely crystalline hafnia", "design": {"dopant": "Sr", "codopant": "Li", "share": 25}, "added_cations_1e14_per_cm2": {"Li": 1.81, "Sr": 5.44}, "method": "Learned potentials made this structure. NEP89 quenched the two films, and PET-MAD relaxed them, and then, with every mass set to 25 u, melted the middle of the stack at 5000 K, held it at 3200 K for 4.5 ps, cooled it to 1400 K in 9 ps and then to 100 K, and relaxed it. r²SCAN at 500 eV (PAW, Γ point, dipole correction) then relaxed it for up to 12 steps, towards 0.12 eV/Å. Atoms tagged 0 stayed where the potentials put them, and those tagged 2 moved as one body. The undoped stacks' and crystalline oxides' values were calculated beforehand in the DFT code, with the same PAW files. A threshold shift is the vacuum step of a blank, which is the same stack with a layer of HfO₂, less this stack's.", "check_against_measurements": "This method missed its check: for six elements, differences between mean shifts were 0.32 V off, where 0.25 was allowed and predicting no change gives 0.44. That supports a large change's direction, and not its size. The other quantities are unchecked. No measured shift was compared for Li. Measured with Sr alone, in other stacks: the most negative of five caps of unknown dose (Kirsch et al., Applied Physics Letters, 2008), whose shifts were 0.25 to 0.6 V in size (Sivasubramani et al., VLSI Symposium 2007).", "limits": "There is no silicon channel, gate metal or fixed charge, and the layer was put at the interface by hand. The potentials have no explicit long-range electrostatics. PET-MAD's energies favour large dipoles more than r²SCAN's do, so it probably exaggerates differences between layers. The slab's free faces can set its gap. The melt's height is fixed by an assumed volume for each oxide, which the added thickness mostly repeats.", "note": "This is one small glass. Its step scatters from glass to glass by 0.6 to 1.2 V, depending on the layer, so only the mean of many is a prediction. A state's shares are as the DFT code divides it among the atoms, and another division would give other shares.", "zero_of_the_shifts": "The blank only adds HfO₂ to HfO₂, which should shift nothing, yet its vacuum step lies 0.26 ± 0.05 V from that of the stack with no layer, for an unknown cause. So the zero of these shifts is unsure by about that much, and those from the blank were mostly more negative than the measured ones.", "threshold_shift_of_all_cells_V": {"mean": -1.219, "standard_error": 0.075, "cells": 128, "mean_from_the_stack_with_no_layer": -0.954}, "r2SCAN": {"vacuum_step_hafnia_less_silica_eV": 0.627, "slab_gap_eV": 3.514, "highest_filled_state_shares": {"O": 0.92, "Si": 0.0, "Hf": 0.03, "Sr": 0.05, "Li": 0.0}, "lowest_empty_state_shares": {"O": 0.66, "Si": 0.33, "Hf": 0.0, "Sr": 0.01, "Li": 0.01}, "threshold_shift_V": -2.449, "largest_force_left_eV_per_angstrom": 0.1, "dopants": {"Li": {"effective_coordination_number": 2.91, "oxygen_bond_angstrom": 1.957, "share_of_its_oxygens_on_Si": 0.86, "share_of_its_oxygens_on_Hf": 0.29}, "Sr": {"effective_coordination_number": 4.83, "oxygen_bond_angstrom": 2.493, "share_of_its_oxygens_on_Si": 0.39, "share_of_its_oxygens_on_Hf": 0.61}}, "Si_O_Si_bridges": 46, "oxygens_on_one_Si": 5, "O_O_bonds": 0}, "structure_from_the_learned_potentials": {"cell_angstrom": [10.5, 10.5, 29.0], "elements": "O O Si O O O O O O Si Si Si Si O O Si O Si O O O Si Si O O Si O O Si O O O O Si O Si Si O O Si O O O O O O O O Si O O O Si O O O O Si Si Si Si O Si Si O O O O O Si O O Hf O O Hf O Hf Hf O O O Hf Hf O O Hf O Hf O Hf O O O Hf O Hf O O O O O Hf O O O O O O O O O O O O O O O O Hf O O Hf Hf O O O Hf O O Hf Hf O O O Hf O O Hf Hf O Hf Hf Hf Sr O O Sr Sr Sr O O O Li O Sr Li O Sr", "tags": "110010010100100011101110111010101001111001101001011001010110000100111010212121212121211122222212111112212222111211112111111211222211222212212122111111111111111", "positions_angstrom": [[2.417, 4.349, 14.922], [4.232, 8.756, 9.97], [0.344, 5.976, 6.343], [9.718, 9.804, 5.532], [2.927, 2.137, 9.159], [4.152, 6.838, 8.03], [7.251, 0.693, 5.416], [10.102, 4.818, 11.012], [0.529, 8.757, 7.65], [6.891, 10.258, 11.519], [0.458, 9.596, 9.022], [3.5, 6.407, 6.603], [7.794, 3.674, 12.93], [6.832, 5.11, 6.893], [0.654, 3.058, 8.075], [5.507, 4.121, 6.762], [6.863, 10.337, 9.899], [9.463, 8.633, 11.451], [8.041, 5.532, 9.329], [6.113, 8.684, 8.036], [0.99, 3.425, 12.959], [4.118, 3.333, 9.472], [8.676, 5.615, 10.819], [4.323, 5.068, 6.146], [0.209, 8.559, 12.376], [2.8, 8.46, 10.745], [3.26, 4.618, 9.915], [5.189, 3.599, 8.27], [1.242, 2.051, 9.152], [5.562, 2.706, 5.89], [7.654, 4.975, 11.905], [8.28, 10.356, 7.619], [5.745, 9.239, 12.137], [6.818, 10.139, 8.302], [4.544, 0.043, 5.5], [2.553, 3.918, 13.403], [3.473, 5.746, 11.093], [8.276, 9.618, 12.062], [9.705, 9.16, 9.915], [5.759, 1.071, 6.053], [3.595, 9.379, 7.65], [4.91, 6.269, 11.393], [5.065, 2.889, 10.683], [9.48, 6.137, 7.273], [2.751, 5.242, 12.481], [8.721, 3.647, 7.623], [3.735, 7.748, 5.641], [1.802, 9.432, 9.952], [0.486, 8.895, 6.016], [0.678, 2.391, 10.62], [8.698, 7.17, 11.287], [1.92, 6.02, 6.821], [4.563, 8.34, 8.454], [8.992, 2.767, 12.185], [1.916, 9.595, 5.571], [6.194, 3.276, 13.086], [0.292, 7.362, 5.447], [4.338, 9.987, 12.601], [5.159, 2.231, 12.178], [8.717, 0.44, 6.148], [3.476, 9.358, 6.022], [0.119, 4.393, 5.864], [10.071, 3.192, 6.858], [10.441, 3.35, 11.701], [9.642, 1.796, 6.146], [0.574, 0.648, 8.646], [2.391, 6.928, 10.653], [3.743, 2.798, 13.111], [4.157, 0.804, 11.665], [8.234, 5.179, 7.76], [6.536, 1.177, 12.163], [5.866, 0.78, 7.649], [6.556, 5.771, 22.057], [4.794, 0.033, 18.006], [4.807, 6.884, 21.766], [4.374, 9.598, 16.016], [6.555, 4.398, 23.529], [4.982, 4.463, 19.305], [1.309, 3.107, 23.157], [10.218, 8.274, 19.068], [3.058, 4.398, 23.528], [6.549, 0.222, 19.951], [8.308, 8.358, 23.153], [3.009, 1.3, 18.107], [1.31, 9.613, 21.571], [9.888, 1.882, 16.333], [8.291, 4.646, 19.426], [1.581, 2.713, 18.354], [3.056, 5.771, 22.055], [3.057, 9.648, 23.529], [10.057, 0.524, 22.053], [10.057, 4.401, 23.53], [3.058, 1.957, 23.584], [6.558, 7.207, 23.582], [1.354, 9.367, 19.541], [1.309, 4.362, 21.574], [10.222, 1.512, 18.185], [0.89, 5.487, 17.76], [6.466, 1.649, 16.339], [3.249, 0.882, 16.223], [3.118, 8.236, 15.437], [8.306, 4.362, 21.575], [8.308, 3.107, 23.157], [10.063, 0.235, 19.967], [10.057, 1.959, 23.581], [3.056, 7.207, 23.58], [4.807, 1.636, 21.767], [10.057, 7.21, 23.581], [4.501, 2.618, 18.584], [10.498, 6.887, 15.689], [4.762, 8.11, 17.544], [8.306, 9.612, 21.569], [6.66, 8.24, 19.267], [10.031, 5.652, 19.975], [3.025, 0.289, 19.938], [1.255, 0.091, 17.956], [8.307, 6.887, 21.766], [3.052, 5.136, 19.725], [6.559, 5.565, 20.023], [6.341, 1.472, 18.257], [2.948, 8.203, 19.372], [9.76, 3.23, 19.164], [1.116, 4.406, 19.387], [6.557, 0.522, 22.057], [8.289, 5.685, 17.647], [6.906, 3.306, 18.823], [10.056, 9.65, 23.523], [1.308, 8.358, 23.153], [4.807, 9.609, 21.572], [1.309, 1.639, 21.766], [8.321, 9.422, 19.325], [9.864, 6.939, 17.495], [4.808, 4.36, 21.572], [6.558, 1.957, 23.583], [6.558, 9.648, 23.528], [4.808, 8.355, 23.156], [6.469, 6.366, 15.327], [8.307, 1.638, 21.766], [3.057, 0.522, 22.058], [6.572, 7.396, 16.967], [1.307, 6.887, 21.765], [4.82, 9.097, 19.426], [10.056, 5.773, 22.058], [4.808, 3.106, 23.155], [1.532, 7.387, 13.906], [8.384, 8.415, 17.314], [8.348, 4.072, 14.359], [6.453, 6.974, 13.054], [6.428, 4.064, 15.899], [0.013, 4.079, 15.568], [6.293, 9.041, 15.687], [4.408, 10.461, 14.095], [5.212, 5.432, 17.637], [3.568, 1.562, 14.621], [3.119, 8.935, 12.267], [8.166, 0.125, 15.628], [3.727, 0.438, 9.798], [8.293, 0.537, 18.089], [3.067, 6.463, 17.117]]}, "structure_after_r2SCAN": {"cell_angstrom": [10.5, 10.5, 29.0], "elements": "O O Si O O O O O O Si Si Si Si O O Si O Si O O O Si Si O O Si O O Si O O O O Si O Si Si O O Si O O O O O O O O Si O O O Si O O O O Si Si Si Si O Si Si O O O O O Si O O Hf O O Hf O Hf Hf O O O Hf Hf O O Hf O Hf O Hf O O O Hf O Hf O O O O O Hf O O O O O O O O O O O O O O O O Hf O O Hf Hf O O O Hf O O Hf Hf O O O Hf O O Hf Hf O Hf Hf Hf Sr O O Sr Sr Sr O O O Li O Sr Li O Sr", "tags": "110010010100100011101110111010101001111001101001011001010110000100111010212121212121211122222212111112212222111211112111111211222211222212212122111111111111111", "positions_angstrom": [[2.323, 4.067, 14.905], [4.181, 8.665, 9.967], [0.344, 5.976, 6.343], [9.718, 9.804, 5.532], [2.925, 2.056, 9.088], [4.152, 6.838, 8.03], [7.251, 0.693, 5.416], [10.08, 4.776, 11.042], [0.529, 8.757, 7.65], [6.856, 10.146, 11.51], [0.458, 9.596, 9.022], [3.5, 6.407, 6.603], [7.742, 3.544, 12.877], [6.832, 5.11, 6.893], [0.654, 3.058, 8.075], [5.507, 4.121, 6.762], [6.865, 10.318, 9.894], [9.443, 8.601, 11.416], [8.031, 5.469, 9.344], [6.113, 8.684, 8.036], [0.888, 3.226, 12.955], [4.103, 3.25, 9.441], [8.646, 5.576, 10.854], [4.323, 5.068, 6.146], [0.204, 8.539, 12.323], [2.746, 8.332, 10.733], [3.186, 4.503, 9.854], [5.189, 3.599, 8.27], [1.252, 2.04, 9.131], [5.562, 2.706, 5.89], [7.666, 4.969, 12.002], [8.28, 10.356, 7.619], [5.734, 9.078, 12.06], [6.818, 10.139, 8.302], [4.544, 0.043, 5.5], [2.478, 3.685, 13.376], [3.352, 5.601, 11.065], [8.266, 9.573, 12.044], [9.687, 9.168, 9.888], [5.759, 1.071, 6.053], [3.595, 9.379, 7.65], [4.78, 6.137, 11.36], [5.008, 2.744, 10.648], [9.48, 6.137, 7.273], [2.636, 5.003, 12.421], [8.721, 3.647, 7.623], [3.735, 7.748, 5.641], [1.797, 9.371, 9.937], [0.486, 8.895, 6.016], [0.698, 2.377, 10.589], [8.717, 7.14, 11.22], [1.92, 6.02, 6.821], [4.563, 8.34, 8.454], [8.893, 2.685, 11.994], [1.916, 9.595, 5.571], [6.136, 3.184, 12.976], [0.292, 7.362, 5.447], [4.319, 9.805, 12.557], [5.099, 2.089, 12.151], [8.717, 0.44, 6.148], [3.476, 9.358, 6.022], [0.119, 4.393, 5.864], [10.071, 3.192, 6.858], [10.376, 3.269, 11.66], [9.642, 1.796, 6.146], [0.574, 0.648, 8.646], [2.288, 6.808, 10.627], [3.699, 2.6, 13.104], [4.114, 0.646, 11.653], [8.234, 5.179, 7.76], [6.462, 1.035, 12.195], [5.866, 0.78, 7.649], [6.17, 4.953, 21.913], [4.414, -0.664, 17.86], [4.421, 6.066, 21.622], [4.16, 9.031, 15.843], [6.169, 3.58, 23.385], [4.583, 3.749, 19.147], [0.922, 2.289, 23.013], [9.846, 7.525, 18.98], [2.672, 3.58, 23.384], [6.165, -0.533, 19.79], [7.921, 7.539, 23.009], [2.628, 0.581, 17.964], [0.924, 8.794, 21.426], [9.466, 1.23, 16.234], [7.929, 3.886, 19.298], [1.202, 2.004, 18.158], [2.67, 4.953, 21.91], [2.67, 8.83, 23.385], [9.671, -0.294, 21.909], [9.671, 3.582, 23.386], [2.671, 1.139, 23.44], [6.171, 6.389, 23.438], [0.986, 8.627, 19.39], [0.922, 3.544, 21.429], [9.834, 0.78, 18.075], [0.53, 4.73, 17.588], [6.029, 0.91, 16.188], [2.9, 0.27, 16.071], [2.985, 7.694, 15.124], [7.919, 3.544, 21.43], [7.921, 2.289, 23.012], [9.67, -0.525, 19.811], [9.671, 1.141, 23.437], [2.67, 6.388, 23.435], [4.421, 0.818, 21.622], [9.671, 6.392, 23.437], [4.132, 1.879, 18.509], [10.364, 6.516, 15.714], [4.423, 7.469, 17.335], [7.919, 8.794, 21.425], [6.247, 7.485, 19.146], [9.661, 4.902, 19.811], [2.66, -0.5, 19.783], [0.878, -0.622, 17.81], [7.92, 6.068, 21.621], [2.67, 4.391, 19.603], [6.191, 4.767, 19.88], [5.96, 0.752, 18.122], [2.555, 7.45, 19.135], [9.409, 2.466, 19.091], [0.752, 3.669, 19.242], [6.17, -0.297, 21.912], [7.95, 4.95, 17.516], [6.58, 2.602, 18.518], [9.67, 8.832, 23.378], [0.922, 7.539, 23.009], [4.42, 8.791, 21.428], [0.922, 0.82, 21.622], [7.918, 8.676, 19.192], [9.539, 6.241, 17.42], [4.422, 3.542, 21.427], [6.172, 1.139, 23.438], [6.172, 8.83, 23.384], [4.421, 7.537, 23.011], [6.161, 5.614, 15.266], [7.921, 0.82, 21.621], [2.67, -0.297, 21.913], [6.205, 6.652, 16.89], [0.92, 6.069, 21.62], [4.412, 8.369, 19.268], [9.67, 4.954, 21.913], [4.422, 2.288, 23.011], [1.222, 7.035, 13.799], [8.004, 7.679, 17.241], [8.35, 3.672, 14.329], [6.069, 6.729, 13.264], [6.485, 3.396, 15.935], [-0.041, 3.314, 15.522], [6.026, 8.284, 15.448], [4.432, 10.159, 14.076], [4.843, 4.771, 17.521], [3.709, 1.244, 14.768], [3.085, 8.776, 12.243], [7.839, -0.54, 15.499], [3.559, 0.321, 9.845], [7.905, -0.193, 17.944], [2.704, 5.835, 16.851]]}, "run_times": ["melt and quench of 2 cells with the learned potential PET-MAD, 64 runs (159 atoms): 2,457 to 6,247 s each on 4 vCPUs (AMD EPYC, Intel Xeon).", "r²SCAN relaxation, 128 runs (159 atoms): 148 to 805 s each on 16 vCPUs (AMD EPYC, Intel Xeon).", "HSE06 single point, 4 runs (159 atoms): 485 to 818 s each on 16 vCPUs (AMD EPYC, Intel Xeon)."]}